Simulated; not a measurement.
{"formula": "Dy2O3", "space_group": "P-3m1", "property": "doping limits", "method": {"name": "r²SCAN supercells of the charged native defects, at one k-point, corrected for their size, and set against HSE06's band edges", "program": "VASP 6.6.1, with our DFT code for the band edges and the permittivity, and pydefect 0.10.1 for the correction", "known_error": "Where two crystals' limits differed by 0.75 eV or more, the one with the lower value had reached the higher measured carrier density in 26 of 26 p-type pairs, mostly against three oxides, and 36 of 47 n-type ones, and in wide gaps the limits can be too hopeful by 0.7 eV or more."}, "notes": ["The limits are from vacancies of Dy and O; interstitial Dy and O; the antisites O on Dy and Dy on O. Net charges are in brackets, with any spin. With its electrons paired, each is taken at its usual charges, or, if it has none, at growing charges of both signs, up to one that is too great for it, and beyond 4 only as far as its ions' full charges lead. Unpaired electrons are tried where one of those states has a level for them. A listed state needn't be the defect's stable one anywhere in the gap, and at a high charge may include carriers that the host traps beside it. The supercell has 70 atoms, and its images lie 9.7 Å apart. There, at one mean-value k-point, away from Γ, VASP relaxed 55 defect structures with PBEsol, and then, with r²SCAN, each defect's best at each charge that it held. A relaxation stops, often at its first step in the second functional, once it is predicted to gain under 4 meV more in the first or 8 meV in the second, and that gain is counted. One that runs out of steps may have up to 50 meV left. The size correction (after Kumagai and Oba) uses a static permittivity of 18.4 to 18.8 by axis.", "A limit is the Fermi level at which the first of these native defects costs nothing, and says nothing of whether a dopant dissolves or is shallow.", "The remaining notes are on the crystal's structure and ground state.", "Dy is calculated as trivalent, with its 4f electrons held in the core, so their moment and levels are left out. Its PAW file is pslibrary's, regenerated with an added f projector that was set by agreement with VASP.", "The gap in r²SCAN is usually too narrow, but the 4f levels that are left out, above all Pr's and Tb's, can really lie inside a wide gap, and make the real one narrower still."], "caution": "Some of these results are doubtful; see the notes after them.", "structure": {"cell": {"a": 3.656, "c": 5.808}, "sites": [["Dy", "2d", "1/3", "2/3", 0.2491], ["O", "1a", 0, 0, 0], ["O", "2d", "1/3", "2/3", 0.6459]], "relaxed_in": "r²SCAN", "starting_structure": "a calculated one from the Open Quantum Materials Database"}, "values": {"host_band_gap_eV": 5.75, "p_type_limit_above_valence_band_eV": 1.36, "n_type_limit_below_conduction_band_eV": 0.08, "growth_for_these_limits": "the best for each doping"}, "ground_state": {"method": "r²SCAN", "program": "our DFT code", "energy_above_hull_meV_per_atom": 44, "magnetic_order_without_4f_moments": "none"}, "notes_on_the_results": {"notes": ["Aligned by the mean electrostatic potential, HSE06's valence-band top lies 0.71 eV below r²SCAN's, and its conduction-band bottom 0.32 eV above r²SCAN's, whose gap is 4.72 eV with the supercell's settings. The 4f electrons of Dy are held in the core, so any band edge, level or trapping that they would bring is left out. The chemical potentials are bounded by the crystal's competing phases, calculated in our DFT code with r²SCAN at 0 K, and by O₂ at 1000 K and 1 bar, with free energies from CODATA and the NIST-JANAF tables. Any lower form of its own formula is ignored.", "p-type limit: 1.36 eV, counted from the valence-band top into the gap. With the Fermi level there, the O vacancy (2+) costs nothing. This is in the growth that favours p-type doping most, with chemical potentials, counted from the elements at 0 K, of −8.02 eV for Dy and −1.10 eV for O, in equilibrium with O₂ gas at 1000 K and 1 bar.", "In that growth, with the Fermi level at the valence-band top, the formation energies, in the order in which the donors would pin it, are −2.72 eV for the O vacancy (2+), −0.67 eV for Dy on O (5+), 0.34 eV for interstitial Dy (4+, spin 1/2), 0.86 eV for interstitial Dy (3+), 1.31 eV for Dy on O (4+, spin 1/2), 5.60 eV for Dy on O (3+, spin 1), 5.31 eV for interstitial Dy (2+, spin 1/2), 10.30 eV for Dy on O (2+, spin 1/2), 5.87 eV for O on Dy (+, spin 1) and 16.56 eV for Dy on O (+, spin 1). For a lower form of Dy on O (+, spin 1) there is only a rough estimate from PBEsol, by which it would pin the Fermi level later. Around the O vacancy (2+), one O atom nearby moves 1.0 Å towards the site, and then has 4 Dy at 2.18 to 2.35 Å, while 7 other O atoms move 0.5 to 1.0 Å.", "n-type limit: 0.08 eV, counted from the conduction-band bottom into the gap. With the Fermi level there, the Dy vacancy (3−) costs nothing. The mean of this limit and that from DD-RSH-CAM's edge is too near zero to tell whether n-type doping is hindered. This is in the growth that favours n-type doping most, with chemical potentials, counted from the elements at 0 K, of 0.00 eV for Dy and −6.44 eV for O, in equilibrium with elemental Dy.", "In that growth, with the Fermi level at the conduction-band bottom, the formation energies, in the order in which the acceptors would pin it, are −0.23 eV for the Dy vacancy (3−), 1.11 eV for O on Dy (5−), 0.51 eV for interstitial O (2−), 4.20 eV for O on Dy (4−, spin 1/2), 6.11 eV for Dy on O (4−, spin 3/2), 6.28 eV for Dy on O (3−), 7.22 eV for O on Dy (3−), 7.33 eV for Dy on O (2−, spin 1/2), 4.33 eV for interstitial O (−, spin 1/2), 11.03 eV for O on Dy (2−, spin 1/2), 7.10 eV for Dy on O (−) and 15.29 eV for O on Dy (−). Where a defect costs more at a greater charge, by these energies it never takes that charge with the Fermi level in the gap. For a lower form of Dy on O (2−, spin 1/2) there is only a rough estimate from PBEsol, by which it would pin the Fermi level later. Around the Dy vacancy (3−), its 7 nearest O (at first 2.20 to 2.56 Å away) move by up to 0.9 Å outwards.", "HSE06 often falls short in a gap this wide. DD-RSH-CAM, a hybrid whose exact exchange follows the crystal's screening in r²SCAN, puts the band edges 7.0 eV apart, by our DFT code and without spin–orbit coupling. In oxides that is often 0.5 eV or more too wide. With its edges in place of HSE06's, the same defects would give a p-type limit of 2.20 eV and an n-type limit of 0.44 eV. In our tests on four oxides and nitrides, published n-type limits lay within about 0.2 eV of DD-RSH-CAM's, and three p-type ones between the two hybrids'.", "The O vacancy (3+), O on Dy (3+), O on Dy (2+) and the Dy vacancy (2−) are left out, since each doesn't hold that charge here, and takes electrons from the valence band or from distant atoms. Whether a defect holds a charge was tested only in PBEsol or r²SCAN, so a state that is left out might be held with the Fermi level between r²SCAN's band edge and HSE06's. A hole or an electron in a wide orbital that is made of a band's own states is taken to move with that band's edge from r²SCAN to HSE06. The formation energies above include that change, which is 0.32 eV for Dy on O (2−, spin 1/2).", "The remaining notes are on the crystal's structure and ground state.", "The crystal lies 44 meV per atom above another structure of this formula, one from the Materials Project in space group Ia-3."]}, "run_times": {"this_property": ["Our DFT code, r²SCAN single point (5 atoms, 196 k-points): 5 s on 4 vCPUs (AMD EPYC).", "Our DFT code, HSE06 single point with band energies (5 atoms, 100 k-points, bands at 3 k-points): 19 s on 16 vCPUs (AMD EPYC).", "Our DFT code, r²SCAN single point with band energies (5 atoms, 320 k-points, bands at 4 k-points): 5 s on 4 vCPUs (AMD EPYC).", "Our DFT code, r²SCAN DFPT Γ-point phonons, permittivity and Born charges with their ground state (5 atoms, 196 k-points, 256-point k-mesh for the field's response in a reduced basis, 864-point k-mesh for the sum of the electric susceptibility): 90 s on 4 vCPUs (AMD EPYC).", "pydefect, finite-size charge corrections, 82 runs: 2 to 3 s each on 4 vCPUs, summing to 3.4 min.", "Our DFT code, r²SCAN DFPT permittivity and Born charges with their ground state (5 atoms, 196 k-points, 256-point k-mesh for the field's response in a reduced basis, 864-point k-mesh for the sum of the electric susceptibility): 68 s on 4 vCPUs (AMD EPYC).", "Our DFT code, RPA@r²SCAN dielectric matrix at one q-point with its ground state (5 atoms, 9 k-points, 603 empty bands, 150 eV screening cutoff): 6 s on 4 vCPUs (AMD EPYC).", "Our DFT code, DD-RSH-CAM single point (5 atoms, 100 k-points): 11 s on 16 vCPUs (AMD EPYC).", "Our DFT code, DD-RSH-CAM's screened stand-in single point with band energies (5 atoms, 100 k-points, bands at 3 k-points): 26 s on 16 vCPUs (AMD EPYC).", "Its runs, timed or not, include those on the perfect crystal, and any on an element, but not those behind its hull of competing phases."]}}